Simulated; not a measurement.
{"formula": "Sr3Fe2O5", "space_group": "Cmmm", "property": "infrared spectrum", "method": {"name": "r²SCAN+U (U = 2.5 eV on Fe), from the harmonic vibrations at Γ and the Born charges, with those charges from Berry phases, and with the electronic permittivity in HSE06", "program": "dft", "known_error": "In our tests of r²SCAN on 200 measured infrared and Raman lines of 41 crystals, half of the frequencies were within 1.6% and nine in ten within 7%, soft ones worst, but no intensity was compared with a measurement; none of those tests was on a magnet."}, "notes": ["By symmetry, the optical modes are 4Ag + 4B1g + 4B3g, seen in Raman spectra alone; and 5B1u + 5B2u + 5B3u, seen in infrared spectra alone.", "Only a few kinds of bond are examined in naming a mode's motion, so it may also stretch others.", "The magnetic order has less symmetry than the atoms, and the modes are averaged over its domains, so any splitting that it causes is left out.", "The lines are at their harmonic, transverse frequencies, and a negative one is imaginary. Stability away from Γ wasn't calculated. Intensities are areas, averaged over directions and for a mole of the formula as it's written. A relative one has the largest as 100, and is null where symmetry forbids the line. Brackets give the direction of the field that is absorbed. Only the main shares of the kinetic energy are given.", "The remaining notes are on the crystal's structure and ground state.", "A real form can lie above another if it is made at high pressure or temperature. DFT can also misrank two forms, as r²SCAN puts rutile above anatase, and hcp Co above bcc.", "In our tests on oxides, the gap in r²SCAN with a U missed measured ones by 0.5 eV on average, and was about as often too wide as too narrow.", "r²SCAN+U can choose the wrong magnetic order, or give one to a crystal that really has none."], "caution": "Some of these results are doubtful; see the notes after them.", "values": {"infrared_active_lines": 15, "strongest_line_cm-1": null, "as_calculated_for_the_unstable_structure": {"strongest_line_cm-1": 343, "its_intensity_km_per_mol": 1693, "total_intensity_km_per_mol": 6402, "highest_polar_longitudinal_frequency_cm-1": 613, "lines": [{"frequency_cm-1": -60, "symmetry": "B3g", "relative_intensity": null, "raman_active": true, "kinetic_energy": "Sr 61%, O 28%"}, {"frequency_cm-1": 93, "symmetry": "B1u (∥ c)", "relative_intensity": 0, "raman_active": false, "kinetic_energy": "Sr 87%"}, {"frequency_cm-1": 116, "symmetry": "B3u (∥ a)", "relative_intensity": 0, "raman_active": false, "kinetic_energy": "Sr 96%"}, {"frequency_cm-1": 118, "symmetry": "B1g", "relative_intensity": null, "raman_active": true, "kinetic_energy": "Sr 72%, Fe 22%"}, {"frequency_cm-1": 125, "symmetry": "B3g", "relative_intensity": null, "raman_active": true, "kinetic_energy": "O 73%, Sr 27%"}, {"frequency_cm-1": 132, "symmetry": "B1u (∥ c)", "relative_intensity": 26, "raman_active": false, "kinetic_energy": "O 78%, Sr 15%"}, {"frequency_cm-1": 134, "symmetry": "Ag", "relative_intensity": null, "raman_active": true, "kinetic_energy": "Sr 78%"}, {"frequency_cm-1": 161, "symmetry": "B3g", "relative_intensity": null, "raman_active": true, "kinetic_energy": "Fe 59%, O 29%"}, {"frequency_cm-1": 164, "symmetry": "B2u (∥ b)", "relative_intensity": 7, "raman_active": false, "kinetic_energy": "Sr 85%"}, {"frequency_cm-1": 167, "symmetry": "B1u (∥ c)", "relative_intensity": 10, "raman_active": false, "kinetic_energy": "O 71%"}, {"frequency_cm-1": 174, "symmetry": "B1u (∥ c)", "relative_intensity": 1, "raman_active": false, "kinetic_energy": "O 53%, Sr 25%, Fe 22%"}, {"frequency_cm-1": 183, "symmetry": "B2u (∥ b)", "relative_intensity": 16, "raman_active": false, "kinetic_energy": "Sr 53%, Fe 30%, O 17%"}, {"frequency_cm-1": 185, "symmetry": "B3u (∥ a)", "relative_intensity": 13, "raman_active": false, "kinetic_energy": "Sr 43%, Fe 42%"}, {"frequency_cm-1": 187, "symmetry": "B1g", "relative_intensity": null, "raman_active": true, "kinetic_energy": "Fe 63%, Sr 28%"}, {"frequency_cm-1": 239, "symmetry": "Ag", "relative_intensity": null, "raman_active": true, "kinetic_energy": "Fe 72%, Sr 19%"}, {"frequency_cm-1": 272, "symmetry": "B3u (∥ a)", "relative_intensity": 93, "raman_active": false, "kinetic_energy": "O 77%, Fe 22%"}, {"frequency_cm-1": 274, "symmetry": "B3g", "relative_intensity": null, "raman_active": true, "kinetic_energy": "O 69%, Fe 30%"}, {"frequency_cm-1": 284, "symmetry": "B1u (∥ c)", "relative_intensity": 43, "raman_active": false, "kinetic_energy": "O 69%, Fe 30%"}, {"frequency_cm-1": 309, "symmetry": "B1g", "relative_intensity": null, "raman_active": true, "kinetic_energy": "O 91%"}, {"frequency_cm-1": 324, "symmetry": "B3u (∥ a)", "relative_intensity": 13, "raman_active": false, "kinetic_energy": "O 95%"}, {"frequency_cm-1": 343, "symmetry": "B2u (∥ b)", "relative_intensity": 100, "raman_active": false, "kinetic_energy": "O 66%, Fe 34%", "motion": "stretches Fe–O"}, {"frequency_cm-1": 438, "symmetry": "Ag", "relative_intensity": null, "raman_active": true, "kinetic_energy": "O 99%"}, {"frequency_cm-1": 446, "symmetry": "B2u (∥ b)", "relative_intensity": 9, "raman_active": false, "kinetic_energy": "O 97%", "motion": "stretches Fe–O"}, {"frequency_cm-1": 485, "symmetry": "B1g", "relative_intensity": null, "raman_active": true, "kinetic_energy": "O 93%", "motion": "stretches Fe–O"}, {"frequency_cm-1": 496, "symmetry": "B3u (∥ a)", "relative_intensity": 36, "raman_active": false, "kinetic_energy": "O 94%", "motion": "stretches Fe–O"}, {"frequency_cm-1": 528, "symmetry": "Ag", "relative_intensity": null, "raman_active": true, "kinetic_energy": "O 81%, Fe 16%", "motion": "stretches Fe–O"}, {"frequency_cm-1": 563, "symmetry": "B2u (∥ b)", "relative_intensity": 10, "raman_active": false, "kinetic_energy": "O 95%", "motion": "stretches Fe–O"}]}}, "structure": {"cell": {"a": 4.047, "b": 20.872, "c": 3.361}, "sites": [["Sr", "2a", 0, 0, 0], ["Sr", "4i", 0, 0.1878, 0], ["Fe", "4j", 0, 0.4035, 0.5], ["O", "2c", 0.5, 0, 0.5], ["O", "4j", 0, 0.0958, 0.5], ["O", "4j", 0, 0.3083, 0.5]], "relaxed_in": "r²SCAN+U (U = 2.5 eV on Fe)", "starting_structure": "a calculated one from the Materials Project"}, "ground_state": {"method": "r²SCAN+U", "program": "dft", "energy_above_hull_meV_per_atom": 88, "magnetic_order": "antiferromagnetic"}, "notes_on_the_results": {"notes": ["The field's k-mesh was a little too coarse. So HSE06's response is corrected by half of the change that PBEsol+U shows from that mesh to a converged one, since HSE06's electronic permittivity changed by about that share in our tests. Uncorrected, the mean electronic permittivity is 4.47. In our tests HSE06's electronic permittivity was 5% below the measured one in MnO, and 7 to 25% below PBEsol+U's in four oxides.", "The second strongest line, at 272 cm⁻¹, is 93% as strong as the strongest, so a small error could make them change places. No line or strength counts as a value, since the structure is unstable.", "The Born charges, as means over directions and each element's atoms, are 2.54 for Sr, 2.02 for Fe and −2.33 for O. A line's dipole needn't follow from the mean Born charges, since their principal values run from 0.42 to 2.91 for Fe and from −3.16 to −1.67 for O.", "An imaginary frequency means that in r²SCAN+U the crystal would distort along that vibration. Moving the atoms along the vibration at 60i cm⁻¹ would lower the space group to C2/m.", "The remaining notes are on the crystal's structure and ground state.", "Another structure of this formula, one from the Materials Project in space group Immm, lies 73 meV per atom below the crystal.", "The lowest calculated mixture of competing phases rests on the fitted energy of Fe, with which that metal's compounds are usually off by 0.1 eV for each of its atoms, and seldom by over 0.3. Alloys and other metal-rich compounds of Fe are left out in r²SCAN+U, and one of them might lower the mixture."]}, "run_times": {"this_property": ["r²SCAN+U finite-difference Γ-point phonons with their ground state (20 atoms, 50 k-points, spin-polarised): 18 min on 16 vCPUs (AMD EPYC).", "r²SCAN+U single point with Berry-phase polarisation, 21 runs (20 atoms, 108 k-points, spin-polarised): 76 s to 3.6 min each on 16 vCPUs (AMD EPYC), summing to 53 min.", "HSE06 single point (20 atoms, 16 k-points, spin-polarised): 2.0 min on 16 vCPUs (AMD EPYC).", "HSE06 DFPT permittivity and Born charges with their ground state (20 atoms, 16 k-points, spin-polarised): 22 min on 32 vCPUs (AMD EPYC).", "PBEsol+U single point, 4 runs (20 atoms, spin-polarised): from 9 s (24 k-points, light settings) to 17 s (36 k-points) on 4 vCPUs (AMD EPYC), summing to 51 s.", "PBEsol+U single point (20 atoms, 147 k-points, spin-polarised): 13 s on 16 vCPUs (AMD EPYC).", "PBEsol+U search for the lowest filling of the orbitals, 2 runs (20 atoms, 9 k-points, spin-polarised, light settings): 4 to 6 s each on 4 vCPUs (AMD EPYC).", "PBEsol+U single point with band energies, 2 runs (20 atoms, 147 k-points, spin-polarised): 15 s (bands at 25 k-points) and 25 s (bands at 78 k-points) on 16 vCPUs (AMD EPYC).", "PBEsol+U DFPT permittivity and Born charges with their ground state (20 atoms, 16 k-points, spin-polarised): 88 s on 16 vCPUs (AMD EPYC).", "PBEsol+U DFPT permittivity and Born charges with their ground state (20 atoms, 96 k-points, 384-point k-mesh for the field's response in a reduced basis, spin-polarised): 8.8 min on 32 vCPUs (AMD EPYC).", "Together these used 37 vCPU-hours."]}}